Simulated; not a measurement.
{"formula": "C6H20CuNiO16", "space_group": "P-1", "property": "relaxed structure and formation energy", "method": {"name": "r²SCAN+U+rVV10 (U = 2.4 eV on Ni)", "program": "dft", "known_error": "On molecular and organic crystals with hydrogen in our tests, none with a Hubbard U, it put 14 formation energies 0.1 eV per atom below their measured enthalpies, and made volumes 5% too small, on average. Its competing phases and elements may have used any of our builds. Put on one zero, their energies agreed within 0.13 meV per atom in nine of ten, but about one magnetic run in fifty ended in another state."}, "notes": ["The hull is built from a list of measured and predicted phases of these elements, in the same method. Most of those were relaxed by a learned potential and then loosely by DFT, which in a few left the potential's cell as it was.", "The energies of the metals with a U, and of O₂, F₂ and Cl₂, each have a shift that is fitted to measured formation enthalpies.", "The formation energy leaves out zero-point energy, which matters with so much hydrogen.", "An organic compound can lie far above the hull and still keep, since its bonds change only over high barriers.", "The groups are judged by their atoms' distances, and leave out bonds to metals.", "A label such as H1 counts that element's sites, in the structure's order.", "Our list of phases has no other structure of this formula, so none was compared.", "r²SCAN binds monovalent Cu in oxides too weakly against divalent Cu and the metal, by about 0.1 eV for each Cu atom in our test against measurement. So it makes Cu₂O unstable against CuO and Cu, though the real one is stable.", "r²SCAN+U+rVV10 can choose the wrong magnetic order, or give one to a crystal that really has none."], "caution": "Some of these results are doubtful; see the notes after them.", "values": {"formation_energy_eV_per_atom": -1.009, "energy_above_hull_meV_per_atom": 46, "band_gap_eV": 1.76, "gap_is_direct": false, "least_direct_gap_eV": 1.78, "density_g_per_cm3": 2.18, "volume_Å3_per_atom": 8.15, "magnetic_order": "ferromagnetic", "kind_of_order_is_decided_in_this_method": false, "net_moment_μB_per_formula_unit": 3.0, "covalent_groups_of_non_metals_per_formula_unit": {"C3H2O4": 2, "H2O": 8}, "dimensions_of_bonding": 0, "is_polar": false, "nearest_neighbours_Å": {"H–O": 0.98, "H–C": 1.09, "C–O": 1.25, "Cu–O": 1.94, "Ni–O": 2.04}, "neighbours": {"Cu": "6 O (2 at 1.94, 2 at 1.95 and 2 at 2.41 Å) [CuO₆ octahedron, uneven bonds, angles 86 to 94°]", "Ni": "6 O (2 at 2.04, 2 at 2.06 and 2 at 2.10 Å) [NiO₆ octahedron, angles 86 to 94°]", "H1 and H5": "1 C at 1.09 to 1.10 Å", "H2, H3, H4, H7 and H10": "1 O at 0.98 to 0.99 Å, facing 1 O at 1.67 to 1.74 Å (O–H···O 169 to 179°)", "H6, H8 and H9": "1 O at 0.98 Å, facing 1 O at 1.77 to 1.83 Å (O–H···O 155 to 174°)", "C1 and C3": "2 O at 1.25 to 1.28 Å (122° apart) and 1 C at 1.51 Å", "C2": "2 H at 1.09 and 1.10 Å (106° apart) and 2 C at 1.51 Å (C–C–C 120°)", "O1, O3 and O6": "2 H at 0.98 to 0.99 Å (106 to 108° apart) and 1 Ni at 2.04 to 2.10 Å", "O2 and O4": "1 C at 1.27 to 1.28 Å and 1 Cu at 1.94 to 1.95 Å (C–O–Cu 127°)", "O5 and O8": "1 C at 1.25 Å", "O7": "2 H at 0.98 Å (106° apart) and 1 Cu at 2.41 Å"}, "lowest_mixture_of_other_formulas": [{"formula": "H2O", "space_group": "R-3", "share_of_atoms": 0.682, "formation_energy_eV_per_atom": -1.085, "structure_is_from": "the Materials Project"}, {"formula": "NiCO3", "space_group": "R-3c", "share_of_atoms": 0.114, "formation_energy_eV_per_atom": -1.495, "structure_is_from": "the Materials Project"}, {"formula": "CO2", "space_group": "Pa-3", "share_of_atoms": 0.102, "formation_energy_eV_per_atom": -1.419, "structure_is_from": "the Materials Project"}, {"formula": "C", "share_of_atoms": 0.08}, {"formula": "Cu", "share_of_atoms": 0.023}], "energy_above_that_mixture_meV_per_atom": 46}, "structure": {"cell": {"a": 5.135, "b": 7.437, "c": 10.06, "alpha": 107.08, "beta": 97.59, "gamma": 97.21}, "sites": [["Cu", "1a", 0, 0, 0], ["Ni", "1b", 0, 0, 0.5], ["H", "2i", 0.1618, 0.5456, 0.3153], ["H", "2i", 0.2268, 0.9804, 0.7352], ["H", "2i", 0.2539, 0.9628, 0.2848], ["H", "2i", 0.2657, 0.3422, 0.6785], ["H", "2i", 0.2832, 0.4841, 0.1564], ["H", "2i", 0.2782, 0.2851, 0.8838], ["H", "2i", 0.308, 0.8039, 0.6273], ["H", "2i", 0.3393, 0.3112, 0.5255], ["H", "2i", 0.403, 0.8534, 0.3753], ["H", "2i", 0.4828, 0.177, 0.9443], ["C", "2i", 0.1221, 0.6261, 0.8654], ["C", "2i", 0.1558, 0.4278, 0.2199], ["C", "2i", 0.2934, 0.2783, 0.2586], ["O", "2i", 0.1637, 0.8808, 0.6422], ["O", "2i", 0.1971, 0.789, 0.9592], ["O", "2i", 0.2317, 0.8923, 0.3527], ["O", "2i", 0.2524, 0.1065, 0.1764], ["O", "2i", 0.2711, 0.5034, 0.845], ["O", "2i", 0.2936, 0.2452, 0.5929], ["O", "2i", 0.3024, 0.1595, 0.8897], ["O", "2i", 0.457, 0.3319, 0.3722]], "relaxed_in": "r²SCAN+U+rVV10 (U = 2.4 eV on Ni)", "before_relaxation": {"source": "a measured one from the Crystallography Open Database", "space_group": "P-1", "cell": {"a": 5.242, "b": 7.48, "c": 10.278, "alpha": 107.15, "beta": 98.77, "gamma": 96.34}, "sites": [["Cu", "1a", 0, 0, 0], ["Ni", "1b", 0, 0, 0.5], ["H", "2i", 0.14, 0.526, 0.284], ["H", "2i", 0.226, 0.955, 0.708], ["H", "2i", 0.25, 0.952, 0.31], ["H", "2i", 0.263, 0.319, 0.654], ["H", "2i", 0.269, 0.473, 0.161], ["H", "2i", 0.285, 0.263, 0.882], ["H", "2i", 0.303, 0.816, 0.63], ["H", "2i", 0.353, 0.304, 0.537], ["H", "2i", 0.362, 0.861, 0.368], ["H", "2i", 0.408, 0.164, 0.93], ["C", "2i", 0.1185, 0.6279, 0.8687], ["C", "2i", 0.1597, 0.4234, 0.2118], ["C", "2i", 0.2896, 0.2748, 0.2561], ["O", "2i", 0.1742, 0.8873, 0.64], ["O", "2i", 0.1933, 0.7888, 0.9602], ["O", "2i", 0.231, 0.8974, 0.3595], ["O", "2i", 0.2406, 0.103, 0.1783], ["O", "2i", 0.2616, 0.5046, 0.8461], ["O", "2i", 0.2805, 0.2489, 0.5905], ["O", "2i", 0.3001, 0.1584, 0.8928], ["O", "2i", 0.449, 0.3292, 0.3683]]}}, "measured": ["Measured at an unlisted temperature: a = 5.242 Å, b = 7.480 Å, c = 10.278 Å, α = 107.15°, β = 98.77° and γ = 96.34° (CrystEngComm, 2002; COD 7216597). The relaxed volume is 4.5% smaller. In the measured cell, the relaxed fractional coordinates put every atom but H within 0.09 Å of its measured place, and every H within 0.39 Å. A measured place of H is often rough, above all where it was found with X-rays, which hardly see H and put it too near the atom that it is bonded to."], "notes_on_the_results": {"notes": ["DFT reaches this structure both by itself and after a learned potential has taken the relaxation's first steps. No distortion of lower symmetry was looked for, except any that an order of spins or orbitals brings, so the crystal may be unstable against one.", "Another state ties with parallel spins, which are shown by convention.", "The lowest orders that were compared lie within 1 meV per magnetic atom of each other, so in this method the crystal would order only below about 10 K, if at all, unless other pairs of spins couple more strongly.", "The strongest bonds, judged by their lengths, form separate CuH₈C₆O₁₀ and NiO₆H₁₂ groups, and the shortest contact between those is H–O at 1.67 Å. Between atoms other than H it is O–O at 2.65 Å.", "The formation energy is relative to fcc Cu, Ni's fitted energy, H₂ molecules, graphite and O₂'s fitted energy.", "The magnetic order is undecided, since the lowest states are too close to rank with confidence.", "Occupations of the d shells' natural orbitals, out of 1 for each spin, with U = 2.4 eV on Ni: Ni, majority 1.00 × 5 and minority 1.00 × 3, 0.13, 0.11.", "The band gap is indirect, from the zone-boundary point k = (0, 0, 0.5) to the zone-boundary point k = (0.5, −0.5, 0). Both edges of the gap belong to the minority spin. The least direct gap within one spin lies at Γ. Here k is in the reciprocal axes of the conventional cell.", "The crystal has moments on Cu, which has no U, and in our tests on such compounds the gap in r²SCAN+U+rVV10 was typically a third of HSE06's."]}, "run_times": {"relaxation_and_ground_state": ["The learned potential PET-OMat, first guess at the structure, which DFT may not use (44 atoms): 28 s on 4 vCPUs (AMD EPYC).", "r²SCAN+U+rVV10 single point, 19 runs: from 7 s (44 atoms, 30 k-points, light settings) to 24 s (88 atoms, 18 k-points, spin-polarised, light settings) on 16 vCPUs (AMD EPYC), summing to 4.7 min.", "r²SCAN+U+rVV10 relaxation, 7 runs (spin-polarised): from 15 s (44 atoms, 30 k-points, 2 steps) to 47 s (88 atoms, 64 k-points, 2 steps) on 16 vCPUs (AMD EPYC), summing to 4.1 min.", "r²SCAN+U+rVV10 single point with band energies, 2 runs (44 atoms, 128 k-points, spin-polarised): 35 s (bands at 21 k-points) and 67 s (bands at 112 k-points) on 16 vCPUs (AMD EPYC).", "Together these used 2.8 vCPU-hours."]}}